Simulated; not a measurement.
{"formula": "La3Rh4Ga2Si2", "space_group": "Immm", "property": "Bader charges", "method": {"name": "r²SCAN, with Bader's analysis of the density", "program": "our DFT code", "known_error": "In our tests on over 100 crystals, our DFT code's and VASP's mean charges of an element differed by 0.01 e in the median, and by about 0.3 e at most, in perchlorates, where our DFT code's match a calculation with all the electrons."}, "notes": ["Sites are numbered by element in the order of the structure's list, and are given only where an element's atoms differ by 0.05 e or more.", "A Bader charge is not an oxidation state: in a salt it's usually smaller, and in an alloy it also counts how the atoms share the space.", "Our own script averages the atoms' charges, and gives any maximum of the density on a bond between two like atoms of a non-metal or metalloid to those atoms.", "Electrons between the atoms, as in an electride, count as an atom's unless the density has a maximum there."], "caution": "The crystal's structure or ground state is in some doubt; see the notes after the results.", "structure": {"cell": {"a": 4.172, "b": 4.135, "c": 25.681}, "sites": [["La", "2a", 0, 0, 0], ["La", "4j", 0.5, 0, 0.3543], ["Rh", "4i", 0, 0, 0.2497], ["Rh", "4j", 0.5, 0, 0.1081], ["Ga", "4i", 0, 0, 0.4493], ["Si", "4j", 0.5, 0, 0.2025]], "relaxed_in": "r²SCAN", "starting_structure": "a calculated one, made by putting other elements into a structure from the Materials Project or the Crystallography Open Database and relaxing it with the learned potential PET-OMat"}, "values": {"mean_charges_e": {"La": 1.52, "Rh": -1.11, "Ga": -0.53, "Si": 0.46}, "charges_of_unlike_sites_e": {"La1": 1.42, "La2": 1.57, "Rh1": -0.98, "Rh2": -1.23}, "mean_basin_volumes_Å3": {"La": 21.6, "Rh": 21.9, "Ga": 21.1, "Si": 13.4}}, "ground_state": {"method": "r²SCAN", "program": "our DFT code", "energy_above_hull_meV_per_atom": 5, "magnetic_order": "ferromagnetic", "kind_of_order_is_decided_in_this_method": false}, "notes_on_the_results": {"notes": ["The remaining notes are on the crystal's structure and ground state.", "The magnetic order is undecided, since no order with opposed spins was tried. DFT often gives a metal weak moments that the real one lacks, so this one's may not be real."]}, "run_times": {"this_property": ["Our DFT code, r²SCAN single point with Bader charges (11 atoms, 400 k-points, spin-polarised): 55 s on 16 vCPUs (AMD EPYC)."]}}